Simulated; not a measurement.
{"formula": "YAg3F6", "space_group": "R-3c", "property": "large polarons", "method": {"name": "r²SCAN, by Fröhlich's model and Feynman's solution of it, from the band masses, the Born charges and the vibrations at Γ", "program": "dft", "known_error": "In our tests on six simple semiconductors and halides, the electrons' coupling lay within 20% of the value that follows from measurements in five (listed by Devreese, arXiv:cond-mat/0004497) and was half of it in CuCl (whose measured phonon we took from memory), and holes, edges of d or f bands and compounds of Pb, Bi or Po weren't tested."}, "notes": ["Masses are in electron masses, at the polar phonons' energy from each band edge, and α is the Fröhlich coupling. The model leaves out short-range forces, which can trap a carrier whatever its α.", "Here k is in the reciprocal vectors of the cell that is given.", "The remaining notes are on the crystal's structure and ground state.", "r²SCAN puts Cu's and Ag's filled d levels too high, so such a compound's gap is typically 1 to 2 eV too narrow, and can close."], "caution": "Some of these results are doubtful; see the notes after them.", "values": {"electron_frohlich_coupling": null, "electron_polaron_binding_meV": null, "electron_polaron_mass_m_e": null, "hole_frohlich_coupling": null, "hole_polaron_binding_meV": null, "hole_polaron_mass_m_e": null, "mean_longitudinal_polar_phonon_meV": null}, "structure": {"cell": {"a": 10.989, "c": 9.246}, "sites": [["Ag", "18e", 0.3159, 0, 0.25], ["Y", "6b", 0, 0, 0], ["F", "36f", 0.1039, 0.1968, 0.381]], "relaxed_in": "r²SCAN", "starting_structure": "a calculated one from the Alexandria database"}, "ground_state": {"method": "r²SCAN", "program": "dft", "energy_above_hull_meV_per_atom": 113, "magnetic_order": "none"}, "notes_on_the_results": {"notes": ["A vibration at Γ is imaginary, at 34i cm⁻¹, so the crystal would distort. That vibration's kinetic energy is 54% F and 43% Ag.", "ε∞ is 2.85. What follows is for the undistorted crystal, and leaves out any vibration that stays imaginary with the long wave's own field. By the others, 1/ε∞ − 1/ε₀, as a mean over directions, is 0.304. The longitudinal polar modes that screen most lie between 7 and 57 meV. One mean stands for them only roughly. Of all this, only ε∞ counts as a value.", "Electrons, at Γ: the conductivity mass is 0.69, and α uses ⟨√m⟩² = 0.70. Summed over the polar modes, α is 6.85, and with a mean phonon of 23 meV the length √(ħ/2mω) is 15.5 Å. The polaron is bound by 179 meV, and its mass is 8.9. The polaron's binding and mass are unsure, since so strongly coupled a carrier may well trap itself and hop, which a large polaron's model doesn't describe. None of these numbers for the electrons counts as a value, since the crystal would distort.", "Holes, at a point near k = (0.08, 0.92, 0.39): the conductivity mass is 8.3, and α uses ⟨√m⟩² = 11. Summed over the polar modes, α is 26.28, and with a mean phonon of 24 meV the length √(ħ/2mω) is 3.7 Å. The polaron is bound by 1820 meV, and its mass is 420000. With the band's anisotropy, the coupling is taken to add to the polaron's mass as α = 40.11 would in a round band. By direction and band, the masses run from about 3.5 to 27 or more, so one mass stands for them only roughly. The polaron's binding and mass are unsure, since so strongly coupled a carrier may well trap itself and hop, which a large polaron's model doesn't describe. None of these numbers for the holes counts as a value, since the crystal would distort.", "The remaining notes are on the crystal's structure and ground state.", "The crystal's relaxation moved far from the starting structure."]}, "run_times": {"this_property": ["r²SCAN DFPT Γ-point phonons, permittivity and Born charges with their ground state (20 atoms, 54 k-points, further k-points of its own for the field's response): 2.0 min on 16 vCPUs (Intel Xeon).", "r²SCAN single point with band energies, 2 runs (20 atoms, 54 k-points): 25 s (bands at 56 k-points) and 27 s (bands at 204 k-points) on 16 vCPUs (Intel Xeon).", "r²SCAN single point with band energies (20 atoms, 54 k-points, bands at 1 k-point): 12 s on 4 vCPUs (Intel Xeon).", "Together these used 47 vCPU-minutes."]}}